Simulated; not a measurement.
{"formula": "Hg", "space_group": "P6/mmm", "property": "phonon spectrum", "method": {"name": "harmonic phonons by finite displacements in r²SCAN", "program": "Our DFT code for the forces and phonopy 4.13 for the interpolation, with our own scripts for the force constants and sums", "known_error": "In our tests of r²SCAN, 11 of 136 crystals with a measured structure had an imaginary mode, and in 7 crystals whose lowest mode was at 20i to 73i cm⁻¹, VASP's lay within 9 cm⁻¹ of it."}, "notes": ["The force constants are from frozen waves at 6 distinct wavevectors, on a superlattice that is at least 10 Å across. The softest waves were calculated again with more k-points.", "The electrons are smeared by 0.15 eV, which weakens any anomaly that comes from the Fermi surface.", "The zone's boundary is listed only where a wave doubles the cell.", "In a metal an imaginary mode can depend on the functional: in our test on a compound without moments, one of about 70i cm⁻¹ in r²SCAN was a real 75 in PBEsol.", "The k-points can move a metal's low modes far: in our tests a denser mesh raised one by half in one metal, and made a large imaginary one real in another.", "The dispersion's lines are in the reciprocal axes of the conventional cell, and run from Γ up to the wave that doubles the primitive cell. A point with * is interpolated, which is least sure for the lowest branches, and can make a real mode imaginary. A mode with * that lies below the lowest calculated one may be the interpolation's own error.", "A negative frequency is an imaginary one.", "The values leave out spin–orbit coupling."], "caution": "Some of these results are doubtful; see the notes after them.", "values": {"has_imaginary_modes": true, "most_imaginary_frequency_cm-1": -9, "most_imaginary_at": "L", "highest_frequency_cm-1": 73, "optical_frequencies_at_gamma_cm-1": [3, 10, 42, 42, 60, 60], "frequencies_at_zone_boundary_cm-1": {"L": [-9, 16, 24, 29, 42, 54, 60, 66, 71], "M": [5, 8, 10, 14, 20, 25, 42, 54, 68], "A": [20, 20, 26, 26, 51, 51, 56, 68, 70]}, "dispersion_cm-1": {"(ζ, 0, 0)": {"ζ = 0": [0, 0, 0, 3, 10, 42, 42, 60, 60], "ζ = 1/8*": [3, 3, 4, 10, 14, 39, 39, 60, 61], "ζ = 1/4*": [5, 6, 6, 10, 26, 32, 34, 59, 64], "ζ = 3/8*": [5, 7, 10, 11, 24, 29, 37, 57, 67], "ζ = 1/2": [5, 8, 10, 14, 20, 25, 42, 54, 68]}, "(ζ, ζ, 0)": {"ζ = 0": [0, 0, 0, 3, 10, 42, 42, 60, 60], "ζ = 1/6*": [4, 5, 6, 10, 30, 31, 31, 60, 64], "ζ = 1/4*": [-6, 6, 7, 10, 23, 23, 44, 58, 65], "ζ = 1/3*": [-11, 7, 7, 10, 21, 21, 53, 53, 65], "ζ = 1/2": [5, 8, 10, 14, 20, 25, 42, 54, 68]}, "(0, 0, ζ)": {"ζ = 0": [0, 0, 0, 3, 10, 42, 42, 60, 60], "ζ = 1/8*": [-3, -3, 18, 21, 25, 40, 40, 59, 59], "ζ = 1/4": [5, 5, 36, 37, 37, 43, 46, 56, 56], "ζ = 3/8*": [14, 14, 31, 31, 50, 53, 53, 62, 63], "ζ = 1/2": [20, 20, 26, 26, 51, 51, 56, 68, 70]}}, "density_of_states": {"bin_width_cm-1": 5, "percent_of_modes": [3, 7, 5, 9, 11, 10, 6, 5, 6, 5, 8, 10, 7, 5, 1], "percent_imaginary": 3.0}, "mean_frequency_cm-1": null, "zero_point_energy_meV_per_atom": null, "vibrational_entropy_J_per_K_mol_atoms": null, "isochoric_heat_capacity_J_per_K_mol_atoms": null}, "structure": {"cell": {"a": 5.439, "c": 3.169}, "sites": [["Hg", "1a", 0, 0, 0], ["Hg", "2d", "1/3", "2/3", 0.5]], "relaxed_in": "r²SCAN", "starting_structure": "a calculated one from the Materials Project"}, "ground_state": {"method": "r²SCAN", "program": "our DFT code", "energy_above_hull_meV_per_atom": 0, "magnetic_order": "none"}, "notes_on_the_results": {"notes": ["There are imaginary modes at 1 of the 6 wavevectors that were calculated. The lowest calculated mode is 9i cm⁻¹ at L. It moves the atoms mostly perpendicular to c. So the crystal, as calculated, would probably distort at 0 K, unless zero-point motion prevents it. Heat can make such a structure stable, which harmonic phonons can't show.", "The sums over the modes don't count as values, since they need every mode to be real. With every imaginary mode, which is 3.0% of all, taken as a real one of the same size, the sums over the zone give a mean frequency of 35 cm⁻¹, a zero-point energy of 6.6 meV per atom, and at 298 K an entropy of 74.8 and a heat capacity of 24.9 J/(K·mol of atoms)."]}, "run_times": {"this_property": ["Our DFT code, r²SCAN single point, 2 runs (3 atoms): 13 s (2,160 k-points) and 23 s (4,608 k-points) on 4 vCPUs (Intel Xeon).", "Our DFT code, r²SCAN single point, 16 runs: from 11 s (3 atoms, 2,160 k-points) to 2.4 min (12 atoms, 540 k-points) on 16 vCPUs, summing to 16 min.", "phonopy, phonon spectrum and thermal properties from given force constants (3 atoms): 1 s on 4 vCPUs (AMD EPYC).", "phonopy, phonon density of states from given force constants (3 atoms): 2 s on 4 vCPUs (AMD EPYC).", "phonopy, phonon dispersion from given force constants (3 atoms): 1 s on 4 vCPUs (AMD EPYC).", "Together these used 4.4 vCPU-hours."]}}